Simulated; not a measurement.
{"formula": "WMoSeS3", "space_group": "P-6m2", "property": "electric field gradients and quadrupole couplings", "method": {"name": "r²SCAN+rVV10", "program": "dft", "known_error": "In our tests on 74 crystals, 83 quadrupole couplings of various elements lay typically 10% from the measured ones, and within 25% four times in five, though small ones can be far off."}, "notes": ["The gradients are for atoms at rest. Vzz is the tensor's principal value of largest size. A coupling is the size of eQVzz/h, for the isotope's tabulated quadrupole moment Q (Stone, IAEA, INDC(NDS)-0833, 2021). A site's number counts its element's sites in the structure's order.", "Spin–orbit coupling is left out, which can move the gradients at and beside W. In our tests it moved some heavy elements' by next to nothing, and Bi's in Bi₂Se₃ by over half.", "We haven't compared a gradient at W with measurement, so the known error doesn't cover it."], "caution": "The crystal's structure or ground state is in some doubt; see the notes after the results.", "structure": {"cell": {"a": 3.201, "c": 25.282}, "sites": [["W", "2g", 0, 0, 0.2455], ["Mo", "1c", "1/3", "2/3", 0], ["Mo", "1d", "1/3", "2/3", 0.5], ["Se", "2g", 0, 0, 0.433], ["S", "2g", 0, 0, 0.0612], ["S", "2h", "1/3", "2/3", 0.1841], ["S", "2h", "1/3", "2/3", 0.3069]], "relaxed_in": "r²SCAN+rVV10", "starting_structure": "a calculated one from the Alexandria database"}, "values": {"sites": {"W": {"Vzz_1e21_V_per_m2": -18.3, "asymmetry": 0.0}, "Mo1": {"Vzz_1e21_V_per_m2": -8.14, "asymmetry": 0.0, "isotope": "95Mo", "quadrupole_coupling_size_MHz": 4.33, "highest_NQR_line_MHz": 1.3}, "Mo2": {"Vzz_1e21_V_per_m2": -5.32, "asymmetry": 0.0, "isotope": "95Mo", "quadrupole_coupling_size_MHz": 2.83, "highest_NQR_line_MHz": 0.849}, "Se": {"Vzz_1e21_V_per_m2": -9.72, "asymmetry": 0.0}, "S1": {"Vzz_1e21_V_per_m2": -5.69, "asymmetry": 0.0, "Vzz_axis": "along c", "isotope": "33S", "quadrupole_coupling_size_MHz": 9.55, "highest_NQR_line_MHz": 4.77}, "S2": {"Vzz_1e21_V_per_m2": -4.98, "asymmetry": 0.0, "Vzz_axis": "along c", "isotope": "33S", "quadrupole_coupling_size_MHz": 8.36, "highest_NQR_line_MHz": 4.18}, "S3": {"Vzz_1e21_V_per_m2": -4.93, "asymmetry": 0.0, "Vzz_axis": "along c", "isotope": "33S", "quadrupole_coupling_size_MHz": 8.27, "highest_NQR_line_MHz": 4.13}}}, "ground_state": {"method": "r²SCAN+rVV10", "program": "dft", "energy_above_hull_meV_per_atom": 10, "magnetic_order": "none"}, "notes_on_the_results": {"notes": ["By Löwdin's projections, S1's p orbital along the axis of Vzz holds 1.55 electrons, and the two across it 1.39 each on average; S2's p orbital along the axis of Vzz holds 1.55 electrons, and the two across it 1.40 each on average; S3's p orbital along the axis of Vzz holds 1.55 electrons, and the two across it 1.40 each on average. These counts move charge from anions to cations, so they compare only between sites with like neighbours, and to about 0.03 electron. In our tests an imbalance of under 0.2 electron followed the gradient poorly.", "The remaining notes are on the crystal's structure and ground state.", "The crystal's relaxation began in space group P3m1 with 12 atoms in the primitive cell, and ended within 0.03 Å of the higher symmetry of space group P-6m2.", "At its size, the gap in r²SCAN+rVV10 is typically 20 to 40% too narrow, by our tests, and can be under half the real one."]}, "run_times": {"this_property": ["r²SCAN+rVV10 single point with electric field gradients (12 atoms, 225 k-points): 37 s on 4 vCPUs (AMD EPYC).", "r²SCAN+rVV10 single point (12 atoms, 225 k-points): 44 s on 4 vCPUs (AMD EPYC).", "Together these used 5.4 vCPU-minutes."]}}